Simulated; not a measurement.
{"formula": "Sc6RhPd2", "space_group": "Immm", "property": "relaxed structure and formation energy", "method": {"name": "r²SCAN", "program": "dft", "known_error": "On alloys and other crystals with few anions or none in our tests, it missed measured formation enthalpies by 0.05 eV per atom and volumes by 1.5% on average. Its competing phases and elements may have used any of our builds. Put on one zero, their energies agreed within 0.13 meV per atom in nine of ten, but about one magnetic run in fifty ended in another state."}, "notes": ["A learned potential took the relaxation's first steps, and DFT finished it. No distortion of lower symmetry was looked for, except any that an order of spins or orbitals brings, so the crystal may be unstable against one.", "The hull is built from a list of measured and predicted phases of these elements, in the same method. Most of those were relaxed by a learned potential and then loosely by DFT, which in a few left the potential's cell as it was.", "In our tests the cohesive energies of 22 transition metals missed by 0.4 eV per atom on average, and a compound carries its elements' errors in proportion.", "The states at the Fermi level are averaged over about 0.1 eV.", "A label such as Sc1 counts that element's sites, in the structure's order.", "The formation energy is relative to hcp Sc (ferromagnetic in r²SCAN, unlike the real metal; the moments lower that metal by about 40 meV per Sc atom), fcc Rh and fcc Pd (ferromagnetic in r²SCAN, unlike the real metal; the moments lower that metal by about 10 meV per Pd atom).", "Our list of phases has no other structure of this formula, so none was compared."], "caution": "Some of these results are doubtful; see the notes after them.", "values": {"formation_energy_eV_per_atom": -0.622, "energy_above_hull_meV_per_atom": 65, "cohesive_energy_eV_per_atom": 4.82, "band_gap_eV": 0.0, "states_at_fermi_level_per_eV_per_atom": 0.8, "unenhanced_sommerfeld_coefficient_mJ_per_K2_per_mol_of_atoms": 1.89, "density_g_per_cm3": 5.37, "volume_Å3_per_atom": 20.11, "magnetic_order": "ferromagnetic", "kind_of_order_is_decided_in_this_method": false, "net_moment_μB_per_formula_unit": 0.29, "dimensions_of_bonding": 3, "is_polar": false, "nearest_neighbours_Å": {"Pd–Pd": 2.56, "Sc–Pd": 2.62, "Sc–Rh": 2.73}, "neighbours": {"Sc1": "3 Pd (1 at 2.62 and 2 at 2.85 Å), 1 Rh at 3.02 Å and 9 Sc at 3.05 to 3.47 Å", "Sc2": "3 Pd (1 at 2.82 and 2 at 2.96 Å), 2 Rh at 2.86 and 3.58 Å and 9 Sc at 3.06 to 3.37 Å", "Sc3": "2 Pd at 2.69 and 2.87 Å, 2 Rh at 2.73 and 2.85 Å and 9 Sc at 3.15 to 3.47 Å", "Rh1": "8 Sc (4 at 2.85 and 4 at 2.86 Å) and 2 Pd at 3.00 Å", "Rh2": "12 Sc (4 at 2.73, 4 at 3.02 and 4 at 3.58 Å) [distorted icosahedron]", "Pd1": "8 Sc (2 at 2.69, 2 at 2.82 and 4 at 2.85 Å), 1 Pd at 2.74 Å and 1 Rh at 3.00 Å", "Pd2": "1 Pd at 2.56 Å and 8 Sc (2 at 2.62, 2 at 2.87 and 4 at 2.96 Å)"}, "lowest_mixture_of_other_formulas": [{"formula": "Sc2Pd", "space_group": "Fd-3m", "share_of_atoms": 0.667, "formation_energy_eV_per_atom": -0.662, "structure_is_from": "the Materials Project"}, {"formula": "Sc11Rh4", "space_group": "Fm-3m", "share_of_atoms": 0.238, "formation_energy_eV_per_atom": -0.601, "structure_is_by_analogy": true}, {"formula": "ScRh", "space_group": "Pm-3m", "share_of_atoms": 0.095, "formation_energy_eV_per_atom": -1.075, "structure_is_from": "the Materials Project"}], "energy_above_that_mixture_meV_per_atom": 65}, "structure": {"cell": {"a": 8.732, "b": 9.027, "c": 9.185}, "sites": [["Sc", "8l", 0, 0.3313, 0.2836], ["Sc", "8m", 0.1754, 0, 0.2627], ["Sc", "8n", 0.1878, 0.2576, 0], ["Rh", "2a", 0, 0, 0], ["Rh", "2d", 0.5, 0, 0.5], ["Pd", "4e", 0.3432, 0, 0], ["Pd", "4h", 0, 0.1418, 0.5]], "relaxed_in": "r²SCAN", "before_relaxation": {"source": "a calculated one from the Alexandria database", "space_group": "Immm", "cell": {"a": 8.743, "b": 9.016, "c": 9.25}, "sites": [["Sc", "8l", 0, 0.3305, 0.2816], ["Sc", "8m", 0.1758, 0, 0.2622], ["Sc", "8n", 0.1891, 0.2586, 0], ["Rh", "2a", 0, 0, 0], ["Rh", "2d", 0.5, 0, 0.5], ["Pd", "4e", 0.3437, 0, 0], ["Pd", "4h", 0, 0.143, 0.5]]}}, "notes_on_the_results": {"notes": ["The magnetic order is undecided, since the lowest states are too close to rank with confidence. DFT often gives a metal weak moments that the real one lacks, so this one's may not be real."]}, "run_times": {"relaxation_and_ground_state": ["The learned potential PET-MAD, first guess at the structure, which DFT may not use (18 atoms): 10 s on 4 vCPUs (AMD EPYC).", "r²SCAN single point, 2 runs (18 atoms): 30 s (96 k-points, light settings) and 44 s (3×3×3 k-mesh, spin-polarised) on 4 vCPUs (Intel Xeon).", "r²SCAN single point, 12 runs (18 atoms): from 12 s (96 k-points, spin-polarised, light settings) to 1.7 min (256 k-points, spin-polarised) on 16 vCPUs, summing to 7.2 min.", "r²SCAN relaxation, 2 runs (18 atoms): 55 s (256 k-points, 5 steps) and 79 s (96 k-points, spin-polarised, 6 steps) on 16 vCPUs (Intel Xeon).", "r²SCAN single point with band energies (18 atoms, 256 k-points, bands at 102 k-points, spin-polarised): 3.0 min on 16 vCPUs (Intel Xeon).", "Together these used 3.4 vCPU-hours."]}}